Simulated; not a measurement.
{"formula": "Mn2AuN", "space_group": "P6_3/mmc", "property": "Mössbauer parameters", "of": {"nucleus": "197Au"}, "method": {"name": "r²SCAN", "program": "dft", "known_error": "Those of linear gold(I) were 11 to 38% too small, and those of square-planar gold(III) up to 1.9 mm/s off, most of all where the measured one is near zero. These runs use the DFT code's usual PAW data, as the ground state did."}, "notes": ["The hyperfine field rests on the calculated magnetic order, leaves out its orbital and dipolar parts, which can be as large, and isn't given as a value. It has hardly been tested at this nucleus, and may be several times off.", "Spin–orbit coupling is left out, which can move the gradients at and beside Au. In our tests it moved some heavy elements' by next to nothing, and Bi's in Bi₂Se₃ by over half.", "The gradients are those of the magnetic state, whose order, uneven filling of the orbitals or slight distortion can give a site a gradient or an asymmetry that the structure's symmetry forbids.", "Where the asymmetry is near 1, the signs and Vzz's axis say little.", "The remaining notes are on the crystal's structure and ground state.", "r²SCAN can give a metal moments that are too large, or that the real one lacks, and can choose the wrong order.", "r²SCAN's large moments on Mn made several metals' volumes over 5% too large in our tests."], "caution": "The crystal's structure or ground state is in some doubt; see the notes after the results.", "structure": {"cell": {"a": 2.984, "c": 13.402}, "sites": [["Mn", "4f", "1/3", "2/3", 0.5855], ["Au", "2c", "1/3", "2/3", 0.25], ["N", "2a", 0, 0, 0]], "relaxed_in": "r²SCAN", "starting_structure": "a calculated one from the Open Quantum Materials Database"}, "values": {"sites": {"Au": {"isomer_shift_mm_per_s": null, "quadrupole_splitting_mm_per_s": -0.77, "Vzz_1e21_V_per_m2": -6.5, "asymmetry": 0.88, "Vzz_axis": "along c", "contact_hyperfine_field_T": null}}}, "ground_state": {"method": "r²SCAN", "program": "dft", "energy_above_hull_meV_per_atom": 18, "magnetic_order": "antiferromagnetic"}, "notes_on_the_results": {"notes": ["The parameters are for atoms at rest. Velocities are for the γ ray of 77.3 keV. The splitting has the sign of eQVzz, for the ground level's tabulated quadrupole moment Q of +547 mb (Stone, IAEA, INDC(NDS)-0833, 2021).", "At Au the isomer shift comes out as +1.94 mm/s.", "At Au, a coarser mesh of k-points changes the quadrupole splitting by 0.08 mm/s.", "At Au the calculation gives a contact hyperfine field of size 124.0 T.", "By Löwdin's projections in the DFT code, Au's d orbitals hold 9.71 electrons, and dxy + dx²−y² − (dxz + dyz)/2 − dz² is +0.04, with z along the axis of Vzz. These counts move charge from anions to cations, so they compare only between sites with like neighbours, and to about 0.03 electron. A positive imbalance makes Vzz more positive, but uneven p orbitals, which aren't counted, often outweigh it.", "The isomer shift is against a source in Pt, from the density at the nucleus by a straight line that is fitted to the measured shifts of 12 sites. It misses those by nearly a fifth of their range, so the shift isn't given as a value.", "The remaining notes are on the crystal's structure and ground state.", "In its magnetic order, a distortion strains the crystal by up to 0.6% and shifts atoms by up to 0.07 Å, which is averaged out in the structure that is given."]}, "run_times": {"this_property": ["r²SCAN single point with electric field gradients (16 atoms, 952 k-points, spin-polarised): 40 s on 16 vCPUs (Intel Xeon).", "r²SCAN single point with electric field gradients on a coarser k-mesh as a check, 3 runs (16 atoms, 432 k-points, spin-polarised): 36 to 50 s each on 16 vCPUs (Intel Xeon), summing to 2.2 min.", "r²SCAN search for the lowest filling of the orbitals with electric field gradients on a coarser k-mesh as a check (16 atoms, 432 k-points, spin-polarised): 65 s on 16 vCPUs (Intel Xeon).", "r²SCAN single point (16 atoms, 600 k-points, spin-polarised): 44 s on 16 vCPUs (AMD EPYC).", "Together these used 76 vCPU-minutes."]}}